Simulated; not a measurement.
{"material": "amorphous GeMgO₃ on GaN", "family": "amorphous insulators on GaN and silicon carbide", "design": {"channel": "GaN", "host": "Ge", "guest": "Mg", "share": 0.5, "nitrogen": 0}, "what": "one periodic stack of amorphous GeMgO₃ and GaN(0001), with two interfaces", "formula": "Ga120Mg25Ge25H18N120O84", "method": "Quenched from the melt with the learned potential PET-MAD, and partly relaxed in r²SCAN with the channel's inner planes held. The barriers use this stack's line-up, HSE06 edges for the channel, and dielectric-dependent PBE0 edges for the vibrating glass. The channel is two mirrored halves, whose backs are capped with hydrogen and face each other across a gap.", "check_against_measurements": {"summary": "Barriers for holes were compared with 18 photoemission values from three groups, mostly of simple oxides on GaN. A change of insulator within one group's values was 0.63 eV off, against 1.03 eV for predicting no change, but among the metal oxides alone it was hardly better than predicting no change. Barriers for electrons failed the same check (1.6 eV off, no better than no change), and oxynitrides, the interface's own dipole and the other properties are unchecked.", "properties": {"barrier for holes": {"bar": "missed, with an error in a change of 0.63 eV, where 0.5 was allowed and predicting no change gives 1.03", "least_change_taken_as_resolved": "0.65 eV"}}, "failed": {"barrier for electrons": "an error in a change of 1.63 eV, against a bar of 0.50 and 1.60 for predicting no change"}}, "known_limit": "Against 12 measured cases on GaN and SiC, ten of this method's conduction edges were within about 0.8 eV, as often high as low. MgO's was about 3 eV too low, and that of an oxide of Al and Ti 1.5 eV too high. So a change in the barrier for electrons between insulators was no better than predicting none.", "caveats": ["By our own rule, a cell is partly crystallised if its cations' strongest Bragg peak is over half a perfect crystal's. Glassy ones have 0.15 to 0.4 of it, and some lie between.", "The hybrid's gaps of these glasses can miss those of real films by about 2 eV either way. Silica's is 9.9 eV against a measured 8.9 (Afanas'ev and Stesmans, 2000), and MgO's barriers on GaN are 2.3 eV for holes and 0.1 for electrons, against a measured 1.2 and 2.8 (Supardan and colleagues, 2019)."], "against_photoemission": "This very pair wasn't compared. In the check's MgO on GaN, the insulator's conduction edge over the channel's valence edge is 2.91 eV below one group's measured value, and the barrier for holes is 1.12 eV above one group's measured value. This design may miss by another amount.", "quench_ps": 13.8, "partly_crystallised": false, "strongest_bragg_peak_of_the_cations": 0.166, "barriers_ev": {"electrons": 1.119, "holes": 1.65}, "r2scan_gap_at_one_k_point_ev": 2.245, "largest_force_left_ev_angstrom": 0.147, "structure_from_learned_potential": {"lattice_angstrom": [[9.567, 5.524, 0.0], [-9.567, 5.524, 0.0], [0.0, 0.0, 47.087]], "sites_fractional": [["Ga", 0.0014, 0.5021, 0.5951], ["Ga", 0.1649, 0.8316, 0.5966], ["Ga", 0.0073, 0.0053, 0.5973], ["Ga", 0.1692, 0.3368, 0.5935], ["Ga", 0.3339, 0.663, 0.5934], ["Ga", 0.3332, 0.1658, 0.597], ["Ga", 0.5018, 0.5009, 0.5952], ["Ga", 0.671, 0.8365, 0.5942], ["Ga", 0.4957, 0.9973, 0.5959], ["Ga", 0.6679, 0.3373, 0.5982], ["Ga", 0.839, 0.6702, 0.596], ["Ga", 0.8368, 0.1694, 0.597], ["N", 0.1683, 0.6659, 0.5818], ["N", 0.3324, 0.9998, 0.5825], ["N", 0.1696, 0.1694, 0.5824], ["N", 0.3369, 0.4988, 0.5807], ["N", 0.5023, 0.8348, 0.5815], ["N", 0.4999, 0.3317, 0.5829], ["N", 0.6698, 0.6687, 0.5825], ["N", 0.8392, 0.0045, 0.5832], ["N", 0.667, 0.1674, 0.585], ["N", 0.8345, 0.5007, 0.5823], ["N", 0.0006, 0.8379, 0.5824], ["N", 0.9995, 0.334, 0.5818], ["Ga", 0.1666, 0.6668, 0.5405], ["Ga", 0.3329, 0.9999, 0.541], ["Ga", 0.1672, 0.1664, 0.5408], ["Ga", 0.3342, 0.4998, 0.5398], ["Ga", 0.5004, 0.8339, 0.5403], ["Ga", 0.4998, 0.3325, 0.5413], ["Ga", 0.6673, 0.6667, 0.5407], ["Ga", 0.835, 0.0012, 0.5411], ["Ga", 0.6668, 0.1672, 0.5418], ["Ga", 0.8331, 0.4998, 0.5409], ["Ga", 1.0, 0.8341, 0.541], ["Ga", 0.9996, 0.3335, 0.5405], ["N", 0.0, 0.5, 0.5271], ["N", 0.1667, 0.8333, 0.5271], ["N", 0.0, 0.0, 0.5271], ["N", 0.1667, 0.3333, 0.5271], ["N", 0.3333, 0.6667, 0.5271], ["N", 0.3333, 0.1667, 0.5271], ["N", 0.5, 0.5, 0.5271], ["N", 0.6667, 0.8333, 0.5271], ["N", 0.5, 0.0, 0.5271], ["N", 0.6667, 0.3333, 0.5271], ["N", 0.8333, 0.6667, 0.5271], ["N", 0.8333, 0.1667, 0.5271], ["Ga", 0.0, 0.5, 0.4856], ["Ga", 0.1667, 0.8333, 0.4856], ["Ga", 0.0, 0.0, 0.4856], ["Ga", 0.1667, 0.3333, 0.4856], ["Ga", 0.3333, 0.6667, 0.4856], ["Ga", 0.3333, 0.1667, 0.4856], ["Ga", 0.5, 0.5, 0.4856], ["Ga", 0.6667, 0.8333, 0.4856], ["Ga", 0.5, 0.0, 0.4856], ["Ga", 0.6667, 0.3333, 0.4856], ["Ga", 0.8333, 0.6667, 0.4856], ["Ga", 0.8333, 0.1667, 0.4856], ["N", 0.1667, 0.6667, 0.472], ["N", 0.3333, 1.0, 0.472], ["N", 0.1667, 0.1667, 0.472], ["N", 0.3333, 0.5, 0.472], ["N", 0.5, 0.8333, 0.472], ["N", 0.5, 0.3333, 0.472], ["N", 0.6667, 0.6667, 0.472], ["N", 0.8333, 1.0, 0.472], ["N", 0.6667, 0.1667, 0.472], ["N", 0.8333, 0.5, 0.472], ["N", 0.0, 0.8333, 0.472], ["N", 1.0, 0.3333, 0.472], ["Ga", 0.1667, 0.6667, 0.4304], ["Ga", 0.3333, 1.0, 0.4304], ["Ga", 0.1667, 0.1667, 0.4304], ["Ga", 0.3333, 0.5, 0.4304], ["Ga", 0.5, 0.8333, 0.4304], ["Ga", 0.5, 0.3333, 0.4304], ["Ga", 0.6667, 0.6667, 0.4304], ["Ga", 0.8333, 1.0, 0.4304], ["Ga", 0.6667, 0.1667, 0.4304], ["Ga", 0.8333, 0.5, 0.4304], ["Ga", 0.0, 0.8333, 0.4304], ["Ga", 1.0, 0.3333, 0.4304], ["N", 0.0, 0.5, 0.4168], ["N", 0.1667, 0.8333, 0.4168], ["N", 0.0, 0.0, 0.4168], ["N", 0.1667, 0.3333, 0.4168], ["N", 0.3333, 0.6667, 0.4168], ["N", 0.3333, 0.1667, 0.4168], ["N", 0.5, 0.5, 0.4168], ["N", 0.6667, 0.8333, 0.4168], ["N", 0.5, 0.0, 0.4168], ["N", 0.6667, 0.3333, 0.4168], ["N", 0.8333, 0.6667, 0.4168], ["N", 0.8333, 0.1667, 0.4168], ["Ga", 0.0, 0.5, 0.3752], ["Ga", 0.1667, 0.8333, 0.3752], ["Ga", 0.0, 0.0, 0.3752], ["Ga", 0.1667, 0.3333, 0.3752], ["Ga", 0.3333, 0.6667, 0.3752], ["Ga", 0.3333, 0.1667, 0.3752], ["Ga", 0.5, 0.5, 0.3752], ["Ga", 0.6667, 0.8333, 0.3752], ["Ga", 0.5, 0.0, 0.3752], ["Ga", 0.6667, 0.3333, 0.3752], ["Ga", 0.8333, 0.6667, 0.3752], ["Ga", 0.8333, 0.1667, 0.3752], ["N", 0.1667, 0.6667, 0.3616], ["N", 0.3333, 1.0, 0.3616], ["N", 0.1667, 0.1667, 0.3616], ["N", 0.3333, 0.5, 0.3616], ["N", 0.5, 0.8333, 0.3616], ["N", 0.5, 0.3333, 0.3616], ["N", 0.6667, 0.6667, 0.3616], ["N", 0.8333, 1.0, 0.3616], ["N", 0.6667, 0.1667, 0.3616], ["N", 0.8333, 0.5, 0.3616], ["N", 0.0, 0.8333, 0.3616], ["N", 1.0, 0.3333, 0.3616], ["H", 0.3333, 1.0, 0.34], ["H", 0.1667, 0.1667, 0.34], ["H", 0.3333, 0.5, 0.34], ["H", 0.5, 0.8333, 0.34], ["H", 0.6667, 0.6667, 0.34], ["H", 0.6667, 0.1667, 0.34], ["H", 0.8333, 0.5, 0.34], ["H", 0.0, 0.8333, 0.34], ["H", 1.0, 0.3333, 0.34], ["Ga", 0.9997, 0.501, 0.0029], ["Ga", 0.1692, 0.8372, 0.9979], ["Ga", 0.0036, 0.006, 0.9984], ["Ga", 0.1634, 0.3332, 0.0002], ["Ga", 0.3308, 0.6646, 0.9991], ["Ga", 0.3378, 0.1702, 0.0003], ["Ga", 0.5005, 0.499, 0.9993], ["Ga", 0.668, 0.8325, 0.0011], ["Ga", 0.5005, 0.9979, 0.0002], ["Ga", 0.668, 0.332, 0.0002], ["Ga", 0.8364, 0.6653, 0.9997], ["Ga", 0.8324, 0.1658, 0.9996], ["N", 0.1667, 0.6704, 0.0135], ["N", 0.3345, 0.0011, 0.013], ["N", 0.1693, 0.1695, 0.0133], ["N", 0.334, 0.4986, 0.013], ["N", 0.4981, 0.8279, 0.0138], ["N", 0.5038, 0.3363, 0.0138], ["N", 0.6682, 0.6649, 0.0126], ["N", 0.8357, 0.9999, 0.0137], ["N", 0.6661, 0.1658, 0.014], ["N", 0.8335, 0.5004, 0.0145], ["N", 0.0009, 0.836, 0.0119], ["N", 0.9968, 0.3323, 0.0143], ["Ga", 0.1675, 0.6682, 0.055], ["Ga", 0.3335, 0.9999, 0.0546], ["Ga", 0.1669, 0.1669, 0.0548], ["Ga", 0.3336, 0.5, 0.0547], ["Ga", 0.4994, 0.8323, 0.055], ["Ga", 0.5007, 0.3339, 0.0551], ["Ga", 0.6668, 0.6662, 0.0548], ["Ga", 0.8343, 0.0003, 0.0549], ["Ga", 0.6668, 0.1665, 0.055], ["Ga", 0.833, 0.5, 0.0556], ["Ga", 0.0006, 0.8341, 0.0541], ["Ga", 0.9992, 0.3325, 0.0555], ["N", 0.0, 0.5, 0.0687], ["N", 0.1667, 0.8333, 0.0687], ["N", 0.0, 0.0, 0.0687], ["N", 0.1667, 0.3333, 0.0687], ["N", 0.3333, 0.6667, 0.0687], ["N", 0.3333, 0.1667, 0.0687], ["N", 0.5, 0.5, 0.0687], ["N", 0.6667, 0.8333, 0.0687], ["N", 0.5, 0.0, 0.0687], ["N", 0.6667, 0.3333, 0.0687], ["N", 0.8333, 0.6667, 0.0687], ["N", 0.8333, 0.1667, 0.0687], ["Ga", 0.0, 0.5, 0.1103], ["Ga", 0.1667, 0.8333, 0.1103], ["Ga", 0.0, 0.0, 0.1103], ["Ga", 0.1667, 0.3333, 0.1103], ["Ga", 0.3333, 0.6667, 0.1103], ["Ga", 0.3333, 0.1667, 0.1103], ["Ga", 0.5, 0.5, 0.1103], ["Ga", 0.6667, 0.8333, 0.1103], ["Ga", 0.5, 0.0, 0.1103], ["Ga", 0.6667, 0.3333, 0.1103], ["Ga", 0.8333, 0.6667, 0.1103], ["Ga", 0.8333, 0.1667, 0.1103], ["N", 0.1667, 0.6667, 0.1239], ["N", 0.3333, 1.0, 0.1239], ["N", 0.1667, 0.1667, 0.1239], ["N", 0.3333, 0.5, 0.1239], ["N", 0.5, 0.8333, 0.1239], ["N", 0.5, 0.3333, 0.1239], ["N", 0.6667, 0.6667, 0.1239], ["N", 0.8333, 1.0, 0.1239], ["N", 0.6667, 0.1667, 0.1239], ["N", 0.8333, 0.5, 0.1239], ["N", 0.0, 0.8333, 0.1239], ["N", 1.0, 0.3333, 0.1239], ["Ga", 0.1667, 0.6667, 0.1655], ["Ga", 0.3333, 1.0, 0.1655], ["Ga", 0.1667, 0.1667, 0.1655], ["Ga", 0.3333, 0.5, 0.1655], ["Ga", 0.5, 0.8333, 0.1655], ["Ga", 0.5, 0.3333, 0.1655], ["Ga", 0.6667, 0.6667, 0.1655], ["Ga", 0.8333, 1.0, 0.1655], ["Ga", 0.6667, 0.1667, 0.1655], ["Ga", 0.8333, 0.5, 0.1655], ["Ga", 0.0, 0.8333, 0.1655], ["Ga", 1.0, 0.3333, 0.1655], ["N", 0.0, 0.5, 0.1791], ["N", 0.1667, 0.8333, 0.1791], ["N", 0.0, 0.0, 0.1791], ["N", 0.1667, 0.3333, 0.1791], ["N", 0.3333, 0.6667, 0.1791], ["N", 0.3333, 0.1667, 0.1791], ["N", 0.5, 0.5, 0.1791], ["N", 0.6667, 0.8333, 0.1791], ["N", 0.5, 0.0, 0.1791], ["N", 0.6667, 0.3333, 0.1791], ["N", 0.8333, 0.6667, 0.1791], ["N", 0.8333, 0.1667, 0.1791], ["Ga", 0.0, 0.5, 0.2206], ["Ga", 0.1667, 0.8333, 0.2206], ["Ga", 0.0, 0.0, 0.2206], ["Ga", 0.1667, 0.3333, 0.2206], ["Ga", 0.3333, 0.6667, 0.2206], ["Ga", 0.3333, 0.1667, 0.2206], ["Ga", 0.5, 0.5, 0.2206], ["Ga", 0.6667, 0.8333, 0.2206], ["Ga", 0.5, 0.0, 0.2206], ["Ga", 0.6667, 0.3333, 0.2206], ["Ga", 0.8333, 0.6667, 0.2206], ["Ga", 0.8333, 0.1667, 0.2206], ["N", 0.1667, 0.6667, 0.2342], ["N", 0.3333, 1.0, 0.2342], ["N", 0.1667, 0.1667, 0.2342], ["N", 0.3333, 0.5, 0.2342], ["N", 0.5, 0.8333, 0.2342], ["N", 0.5, 0.3333, 0.2342], ["N", 0.6667, 0.6667, 0.2342], ["N", 0.8333, 1.0, 0.2342], ["N", 0.6667, 0.1667, 0.2342], ["N", 0.8333, 0.5, 0.2342], ["N", 0.0, 0.8333, 0.2342], ["N", 1.0, 0.3333, 0.2342], ["H", 0.3333, 1.0, 0.2559], ["H", 0.1667, 0.1667, 0.2559], ["H", 0.3333, 0.5, 0.2559], ["H", 0.5, 0.8333, 0.2559], ["H", 0.6667, 0.6667, 0.2559], ["H", 0.6667, 0.1667, 0.2559], ["H", 0.8333, 0.5, 0.2559], ["H", 0.0, 0.8333, 0.2559], ["H", 1.0, 0.3333, 0.2559], ["O", 0.4286, 0.5258, 0.6985], ["O", 0.291, 0.6331, 0.9611], ["O", 0.9646, 0.2333, 0.7335], ["O", 0.0619, 0.7576, 0.9038], ["O", 0.9062, 0.5294, 0.6938], ["O", 0.212, 0.4343, 0.7341], ["O", 0.3788, 0.601, 0.7769], ["Ge", 0.6742, 0.516, 0.6489], ["Ge", 0.4719, 0.8691, 0.8998], ["O", 0.1457, 0.1666, 0.8547], ["Ge", 0.41, 0.0036, 0.8474], ["O", 0.5771, 0.8666, 0.7974], ["Ge", 0.1078, 0.1338, 0.931], ["O", 0.6476, 0.5222, 0.8501], ["O", 0.1714, 0.9909, 0.6824], ["O", 0.8735, 0.1878, 0.6373], ["Ge", 0.5331, 0.6921, 0.7989], ["O", 0.3577, 0.7183, 0.7335], ["O", 0.1736, 0.0253, 0.8074], ["Mg", 0.2712, 0.5318, 0.882], ["Mg", 0.2322, 0.2223, 0.8133], ["Ge", 0.5469, 0.0969, 0.7203], ["Mg", 0.5524, 0.4343, 0.7134], ["Mg", 0.9264, 0.1549, 0.7738], ["O", 0.6704, 0.8674, 0.634], ["Mg", 0.0837, 0.9633, 0.7194], ["O", 0.3648, 0.1246, 0.8589], ["Mg", 0.1604, 0.9876, 0.8482], ["O", 0.5367, 0.0722, 0.8207], ["O", 0.9605, 0.9085, 0.8654], ["O", 0.6645, 0.3611, 0.637], ["O", 0.2066, 0.738, 0.6809], ["O", 0.6727, 0.5653, 0.6836], ["O", 0.1388, 0.8093, 0.6337], ["Ge", 0.4803, 0.492, 0.8427], ["Mg", 0.0298, 0.3437, 0.8303], ["Ge", 0.4275, 0.3383, 0.94], ["Mg", 0.8065, 0.6241, 0.8199], ["Ge", 0.8342, 0.0511, 0.7187], ["O", 0.9349, 0.4891, 0.7467], ["O", 0.2624, 0.2952, 0.922], ["O", 0.8263, 0.6367, 0.9597], ["Mg", 0.5885, 0.1611, 0.7851], ["O", 0.5166, 0.9454, 0.8651], ["O", 0.454, 0.2217, 0.7766], ["Ge", 0.9191, 0.7513, 0.884], ["Ge", 0.8331, 0.4867, 0.9462], ["O", 0.123, 0.4912, 0.9111], ["Ge", 0.3473, 0.1932, 0.7473], ["O", 0.677, 0.8362, 0.9611], ["O", 0.4162, 0.6972, 0.8993], ["O", 0.1741, 0.3674, 0.6326], ["O", 0.8412, 0.9747, 0.7514], ["Ge", 0.1456, 0.4897, 0.9468], ["Mg", 0.1511, 0.6717, 0.8259], ["Ge", 0.871, 0.5906, 0.7252], ["O", 0.763, 0.6843, 0.9026], ["O", 0.2346, 0.2759, 0.6784], ["O", 0.0235, 0.0291, 0.9595], ["O", 0.8394, 0.4776, 0.9094], ["Mg", 0.6556, 0.9933, 0.8332], ["O", 0.1271, 0.3354, 0.9618], ["O", 0.7073, 0.5128, 0.7411], ["O", 0.7267, 0.1621, 0.7117], ["Mg", 0.3282, 0.2419, 0.8844], ["O", 0.5157, 0.5053, 0.6349], ["Ge", 0.9765, 0.0826, 0.8693], ["O", 0.4611, 0.951, 0.6353], ["O", 0.6883, 0.3458, 0.9613], ["O", 0.9812, 0.122, 0.9055], ["Mg", 0.023, 0.6512, 0.6597], ["O", 0.0015, 0.4875, 0.6352], ["Ge", 0.4977, 0.8186, 0.6447], ["O", 0.5151, 0.9759, 0.9624], ["O", 0.4287, 0.4008, 0.7474], ["Mg", 0.2874, 0.9341, 0.6596], ["Mg", 0.8468, 0.0094, 0.658], ["Ge", 0.3502, 0.7833, 0.7009], ["O", 0.8163, 0.1386, 0.9611], ["O", 0.9888, 0.0946, 0.6958], ["O", 0.6445, 0.9696, 0.9129], ["O", 0.361, 0.4247, 0.8701], ["O", 0.9264, 0.6449, 0.8566], ["O", 0.4794, 0.2169, 0.7188], ["Mg", 0.1773, 0.4496, 0.7758], ["Mg", 0.7834, 0.7599, 0.7575], ["O", 0.991, 0.499, 0.9618], ["Mg", 0.6876, 0.6836, 0.941], ["O", 0.018, 0.0378, 0.6373], ["O", 0.4784, 0.7682, 0.6801], ["O", 0.1208, 0.5171, 0.8543], ["O", 0.8685, 0.1165, 0.8472], ["Ge", 0.878, 0.4224, 0.7818], ["O", 0.3097, 0.136, 0.636], ["O", 0.7517, 0.4488, 0.7977], ["O", 0.5233, 0.0239, 0.7536], ["O", 0.2201, 0.9853, 0.7511], ["O", 0.3589, 0.1924, 0.9617], ["O", 0.232, 0.7947, 0.7895], ["O", 0.3713, 0.6552, 0.6316], ["O", 0.8018, 0.2373, 0.7828], ["O", 0.1692, 0.8457, 0.9592], ["Ge", 0.1414, 0.8883, 0.784], ["O", 0.5126, 0.5015, 0.9583], ["O", 0.4176, 0.3924, 0.8118], ["O", 0.5127, 0.3459, 0.9087], ["O", 0.1795, 0.0378, 0.9119], ["O", 0.0464, 0.3623, 0.6851], ["O", 0.9593, 0.7675, 0.7881], ["O", 0.7373, 0.9223, 0.693], ["Ge", 0.4055, 0.5564, 0.736], ["Mg", 0.5692, 0.436, 0.7799], ["Mg", 0.3496, 0.4719, 0.6593], ["Ge", 0.6687, 0.9898, 0.9493], ["Ge", 0.1736, 0.1138, 0.6594], ["Mg", 0.4099, 0.8342, 0.7699], ["O", 0.0944, 0.2725, 0.7975], ["O", 0.4278, 0.9697, 0.6965], ["Ge", 0.0203, 0.3488, 0.6484], ["Mg", 0.6802, 0.481, 0.889], ["O", 0.1863, 0.1716, 0.7328], ["O", 0.4836, 0.6518, 0.8346], ["Mg", 0.0199, 0.5563, 0.8865], ["O", 0.8333, 0.6538, 0.6352], ["O", 0.3562, 0.9296, 0.9092], ["O", 0.5893, 0.6888, 0.7382], ["O", 0.928, 0.7693, 0.7273], ["Ge", 0.1996, 0.8969, 0.9246], ["Ge", 0.1265, 0.2727, 0.7108], ["O", 0.2395, 0.8568, 0.846], ["Mg", 0.6185, 0.7154, 0.6969], ["O", 0.0402, 0.4879, 0.7998], ["O", 0.6659, 0.6514, 0.7925], ["Mg", 0.9077, 0.3623, 0.7127]]}, "structure_after_r2scan": {"lattice_angstrom": [[9.567, 5.524, 0.0], [-9.567, 5.524, 0.0], [0.0, 0.0, 47.087]], "sites_fractional": [["Ga", 0.0001, 0.5014, 0.5952], ["Ga", 0.1637, 0.831, 0.5967], ["Ga", 0.0057, 0.0047, 0.5975], ["Ga", 0.1679, 0.3362, 0.5937], ["Ga", 0.3329, 0.6625, 0.5936], ["Ga", 0.3319, 0.165, 0.5975], ["Ga", 0.5003, 0.5002, 0.5954], ["Ga", 0.6694, 0.8358, 0.5945], ["Ga", 0.4945, 0.9966, 0.5961], ["Ga", 0.6667, 0.3366, 0.5984], ["Ga", 0.8378, 0.6698, 0.5963], ["Ga", 0.8355, 0.1684, 0.597], ["N", 0.1673, 0.6653, 0.5819], ["N", 0.3316, 0.9996, 0.5826], ["N", 0.1686, 0.1688, 0.5825], ["N", 0.3357, 0.4983, 0.5808], ["N", 0.5013, 0.8344, 0.5815], ["N", 0.4987, 0.331, 0.583], ["N", 0.6686, 0.6683, 0.5826], ["N", 0.8377, 0.0035, 0.5832], ["N", 0.6659, 0.1668, 0.585], ["N", 0.8335, 0.5004, 0.5824], ["N", 0.9994, 0.8374, 0.5825], ["N", 0.9984, 0.3333, 0.5818], ["Ga", 0.1665, 0.6667, 0.5407], ["Ga", 0.3328, 1.0, 0.5412], ["Ga", 0.1672, 0.1664, 0.541], ["Ga", 0.3341, 0.4997, 0.5399], ["Ga", 0.5003, 0.8339, 0.5404], ["Ga", 0.4996, 0.3324, 0.5414], ["Ga", 0.6672, 0.6667, 0.5409], ["Ga", 0.8349, 0.001, 0.5412], ["Ga", 0.6666, 0.1672, 0.5419], ["Ga", 0.8331, 0.4999, 0.5411], ["Ga", 0.9998, 0.8341, 0.5411], ["Ga", 0.9995, 0.3335, 0.5405], ["N", 0.0, 0.5, 0.5271], ["N", 0.1667, 0.8333, 0.5271], ["N", 0.0, 0.0, 0.5271], ["N", 0.1667, 0.3333, 0.5271], ["N", 0.3333, 0.6667, 0.5271], ["N", 0.3333, 0.1667, 0.5271], ["N", 0.5, 0.5, 0.5271], ["N", 0.6667, 0.8333, 0.5271], ["N", 0.5, 0.0, 0.5271], ["N", 0.6667, 0.3333, 0.5271], ["N", 0.8333, 0.6667, 0.5271], ["N", 0.8333, 0.1667, 0.5271], ["Ga", 0.0, 0.5, 0.4856], ["Ga", 0.1667, 0.8333, 0.4856], ["Ga", 0.0, 0.0, 0.4856], ["Ga", 0.1667, 0.3333, 0.4856], ["Ga", 0.3333, 0.6667, 0.4856], ["Ga", 0.3333, 0.1667, 0.4856], ["Ga", 0.5, 0.5, 0.4856], ["Ga", 0.6667, 0.8333, 0.4856], ["Ga", 0.5, 0.0, 0.4856], ["Ga", 0.6667, 0.3333, 0.4856], ["Ga", 0.8333, 0.6667, 0.4856], ["Ga", 0.8333, 0.1667, 0.4856], ["N", 0.1667, 0.6667, 0.472], ["N", 0.3333, 1.0, 0.472], ["N", 0.1667, 0.1667, 0.472], ["N", 0.3333, 0.5, 0.472], ["N", 0.5, 0.8333, 0.472], ["N", 0.5, 0.3333, 0.472], ["N", 0.6667, 0.6667, 0.472], ["N", 0.8333, 1.0, 0.472], ["N", 0.6667, 0.1667, 0.472], ["N", 0.8333, 0.5, 0.472], ["N", 0.0, 0.8333, 0.472], ["N", 1.0, 0.3333, 0.472], ["Ga", 0.1667, 0.6667, 0.4304], ["Ga", 0.3333, 1.0, 0.4304], ["Ga", 0.1667, 0.1667, 0.4304], ["Ga", 0.3333, 0.5, 0.4304], ["Ga", 0.5, 0.8333, 0.4304], ["Ga", 0.5, 0.3333, 0.4304], ["Ga", 0.6667, 0.6667, 0.4304], ["Ga", 0.8333, 1.0, 0.4304], ["Ga", 0.6667, 0.1667, 0.4304], ["Ga", 0.8333, 0.5, 0.4304], ["Ga", 0.0, 0.8333, 0.4304], ["Ga", 1.0, 0.3333, 0.4304], ["N", 0.0, 0.5, 0.4168], ["N", 0.1667, 0.8333, 0.4168], ["N", 0.0, 0.0, 0.4168], ["N", 0.1667, 0.3333, 0.4168], ["N", 0.3333, 0.6667, 0.4168], ["N", 0.3333, 0.1667, 0.4168], ["N", 0.5, 0.5, 0.4168], ["N", 0.6667, 0.8333, 0.4168], ["N", 0.5, 0.0, 0.4168], ["N", 0.6667, 0.3333, 0.4168], ["N", 0.8333, 0.6667, 0.4168], ["N", 0.8333, 0.1667, 0.4168], ["Ga", 0.0, 0.5, 0.3752], ["Ga", 0.1667, 0.8333, 0.3752], ["Ga", 0.0, 0.0, 0.3752], ["Ga", 0.1667, 0.3333, 0.3752], ["Ga", 0.3333, 0.6667, 0.3752], ["Ga", 0.3333, 0.1667, 0.3752], ["Ga", 0.5, 0.5, 0.3752], ["Ga", 0.6667, 0.8333, 0.3752], ["Ga", 0.5, 0.0, 0.3752], ["Ga", 0.6667, 0.3333, 0.3752], ["Ga", 0.8333, 0.6667, 0.3752], ["Ga", 0.8333, 0.1667, 0.3752], ["N", 0.1667, 0.6667, 0.3616], ["N", 0.3333, 1.0, 0.3616], ["N", 0.1667, 0.1667, 0.3616], ["N", 0.3333, 0.5, 0.3616], ["N", 0.5, 0.8333, 0.3616], ["N", 0.5, 0.3333, 0.3616], ["N", 0.6667, 0.6667, 0.3616], ["N", 0.8333, 1.0, 0.3616], ["N", 0.6667, 0.1667, 0.3616], ["N", 0.8333, 0.5, 0.3616], ["N", 0.0, 0.8333, 0.3616], ["N", 1.0, 0.3333, 0.3616], ["H", 0.3333, 1.0, 0.34], ["H", 0.1667, 0.1667, 0.34], ["H", 0.3333, 0.5, 0.34], ["H", 0.5, 0.8333, 0.34], ["H", 0.6667, 0.6667, 0.34], ["H", 0.6667, 0.1667, 0.34], ["H", 0.8333, 0.5, 0.34], ["H", 0.0, 0.8333, 0.34], ["H", 1.0, 0.3333, 0.34], ["Ga", 0.9982, 0.5008, 0.0027], ["Ga", 0.1678, 0.8359, 0.9978], ["Ga", 0.0026, 0.0054, 0.9984], ["Ga", 0.1623, 0.3339, 0.0003], ["Ga", 0.33, 0.665, 0.9991], ["Ga", 0.336, 0.1694, 0.0003], ["Ga", 0.4986, 0.4979, 0.9991], ["Ga", 0.667, 0.8318, 0.001], ["Ga", 0.4996, 0.9977, 0.0001], ["Ga", 0.6665, 0.3313, 0.0003], ["Ga", 0.8348, 0.6649, 0.9994], ["Ga", 0.8311, 0.165, 0.9993], ["N", 0.1655, 0.6696, 0.0136], ["N", 0.3332, 0.0003, 0.0128], ["N", 0.168, 0.1696, 0.0132], ["N", 0.3334, 0.499, 0.0131], ["N", 0.4977, 0.828, 0.0138], ["N", 0.5024, 0.3358, 0.0138], ["N", 0.6667, 0.6639, 0.0125], ["N", 0.8348, 0.9995, 0.0136], ["N", 0.6654, 0.1655, 0.014], ["N", 0.8324, 0.5004, 0.0144], ["N", 0.9999, 0.8353, 0.0118], ["N", 0.9951, 0.3319, 0.0142], ["Ga", 0.1672, 0.6681, 0.055], ["Ga", 0.3333, 0.9998, 0.0545], ["Ga", 0.1667, 0.167, 0.0547], ["Ga", 0.3336, 0.5001, 0.0547], ["Ga", 0.4993, 0.8324, 0.055], ["Ga", 0.5005, 0.3339, 0.055], ["Ga", 0.6666, 0.666, 0.0547], ["Ga", 0.8341, 0.0004, 0.0548], ["Ga", 0.6667, 0.1665, 0.055], ["Ga", 0.8329, 0.5001, 0.0555], ["Ga", 0.0003, 0.834, 0.0541], ["Ga", 0.9989, 0.3324, 0.0554], ["N", 0.0, 0.5, 0.0687], ["N", 0.1667, 0.8333, 0.0687], ["N", 0.0, 0.0, 0.0687], ["N", 0.1667, 0.3333, 0.0687], ["N", 0.3333, 0.6667, 0.0687], ["N", 0.3333, 0.1667, 0.0687], ["N", 0.5, 0.5, 0.0687], ["N", 0.6667, 0.8333, 0.0687], ["N", 0.5, 0.0, 0.0687], ["N", 0.6667, 0.3333, 0.0687], ["N", 0.8333, 0.6667, 0.0687], ["N", 0.8333, 0.1667, 0.0687], ["Ga", 0.0, 0.5, 0.1103], ["Ga", 0.1667, 0.8333, 0.1103], ["Ga", 0.0, 0.0, 0.1103], ["Ga", 0.1667, 0.3333, 0.1103], ["Ga", 0.3333, 0.6667, 0.1103], ["Ga", 0.3333, 0.1667, 0.1103], ["Ga", 0.5, 0.5, 0.1103], ["Ga", 0.6667, 0.8333, 0.1103], ["Ga", 0.5, 0.0, 0.1103], ["Ga", 0.6667, 0.3333, 0.1103], ["Ga", 0.8333, 0.6667, 0.1103], ["Ga", 0.8333, 0.1667, 0.1103], ["N", 0.1667, 0.6667, 0.1239], ["N", 0.3333, 1.0, 0.1239], ["N", 0.1667, 0.1667, 0.1239], ["N", 0.3333, 0.5, 0.1239], ["N", 0.5, 0.8333, 0.1239], ["N", 0.5, 0.3333, 0.1239], ["N", 0.6667, 0.6667, 0.1239], ["N", 0.8333, 1.0, 0.1239], ["N", 0.6667, 0.1667, 0.1239], ["N", 0.8333, 0.5, 0.1239], ["N", 0.0, 0.8333, 0.1239], ["N", 1.0, 0.3333, 0.1239], ["Ga", 0.1667, 0.6667, 0.1655], ["Ga", 0.3333, 1.0, 0.1655], ["Ga", 0.1667, 0.1667, 0.1655], ["Ga", 0.3333, 0.5, 0.1655], ["Ga", 0.5, 0.8333, 0.1655], ["Ga", 0.5, 0.3333, 0.1655], ["Ga", 0.6667, 0.6667, 0.1655], ["Ga", 0.8333, 1.0, 0.1655], ["Ga", 0.6667, 0.1667, 0.1655], ["Ga", 0.8333, 0.5, 0.1655], ["Ga", 0.0, 0.8333, 0.1655], ["Ga", 1.0, 0.3333, 0.1655], ["N", 0.0, 0.5, 0.1791], ["N", 0.1667, 0.8333, 0.1791], ["N", 0.0, 0.0, 0.1791], ["N", 0.1667, 0.3333, 0.1791], ["N", 0.3333, 0.6667, 0.1791], ["N", 0.3333, 0.1667, 0.1791], ["N", 0.5, 0.5, 0.1791], ["N", 0.6667, 0.8333, 0.1791], ["N", 0.5, 0.0, 0.1791], ["N", 0.6667, 0.3333, 0.1791], ["N", 0.8333, 0.6667, 0.1791], ["N", 0.8333, 0.1667, 0.1791], ["Ga", 0.0, 0.5, 0.2206], ["Ga", 0.1667, 0.8333, 0.2206], ["Ga", 0.0, 0.0, 0.2206], ["Ga", 0.1667, 0.3333, 0.2206], ["Ga", 0.3333, 0.6667, 0.2206], ["Ga", 0.3333, 0.1667, 0.2206], ["Ga", 0.5, 0.5, 0.2206], ["Ga", 0.6667, 0.8333, 0.2206], ["Ga", 0.5, 0.0, 0.2206], ["Ga", 0.6667, 0.3333, 0.2206], ["Ga", 0.8333, 0.6667, 0.2206], ["Ga", 0.8333, 0.1667, 0.2206], ["N", 0.1667, 0.6667, 0.2342], ["N", 0.3333, 1.0, 0.2342], ["N", 0.1667, 0.1667, 0.2342], ["N", 0.3333, 0.5, 0.2342], ["N", 0.5, 0.8333, 0.2342], ["N", 0.5, 0.3333, 0.2342], ["N", 0.6667, 0.6667, 0.2342], ["N", 0.8333, 1.0, 0.2342], ["N", 0.6667, 0.1667, 0.2342], ["N", 0.8333, 0.5, 0.2342], ["N", 0.0, 0.8333, 0.2342], ["N", 1.0, 0.3333, 0.2342], ["H", 0.3333, 1.0, 0.2559], ["H", 0.1667, 0.1667, 0.2559], ["H", 0.3333, 0.5, 0.2559], ["H", 0.5, 0.8333, 0.2559], ["H", 0.6667, 0.6667, 0.2559], ["H", 0.6667, 0.1667, 0.2559], ["H", 0.8333, 0.5, 0.2559], ["H", 0.0, 0.8333, 0.2559], ["H", 1.0, 0.3333, 0.2559], ["O", 0.4228, 0.5229, 0.6987], ["O", 0.2897, 0.6381, 0.9611], ["O", 0.9574, 0.2318, 0.7334], ["O", 0.0547, 0.7477, 0.9034], ["O", 0.8994, 0.5265, 0.6932], ["O", 0.204, 0.4305, 0.7338], ["O", 0.3683, 0.5939, 0.7768], ["Ge", 0.6707, 0.5137, 0.6491], ["Ge", 0.4675, 0.8569, 0.8996], ["O", 0.1384, 0.1622, 0.8548], ["Ge", 0.404, 0.9953, 0.8478], ["O", 0.5674, 0.8596, 0.7968], ["Ge", 0.099, 0.1185, 0.9298], ["O", 0.6408, 0.5169, 0.85], ["O", 0.1633, 0.9863, 0.6824], ["O", 0.8705, 0.1863, 0.6372], ["Ge", 0.5233, 0.6851, 0.7984], ["O", 0.35, 0.7142, 0.7335], ["O", 0.1675, 0.0231, 0.8074], ["Mg", 0.2647, 0.5258, 0.8813], ["Mg", 0.2211, 0.2196, 0.8132], ["Ge", 0.5385, 0.0924, 0.72], ["Mg", 0.5384, 0.4246, 0.7126], ["Mg", 0.9172, 0.1531, 0.7735], ["O", 0.6678, 0.8662, 0.6343], ["Mg", 0.0732, 0.9573, 0.7195], ["O", 0.36, 0.117, 0.8596], ["Mg", 0.1568, 0.9831, 0.848], ["O", 0.5309, 0.0659, 0.8211], ["O", 0.9547, 0.8999, 0.864], ["O", 0.662, 0.3592, 0.6371], ["O", 0.2003, 0.734, 0.6808], ["O", 0.6661, 0.56, 0.6838], ["O", 0.1355, 0.808, 0.6337], ["Ge", 0.4738, 0.4867, 0.8423], ["Mg", 0.018, 0.3392, 0.8298], ["Ge", 0.4181, 0.3325, 0.9399], ["Mg", 0.7986, 0.6212, 0.8196], ["Ge", 0.8265, 0.0499, 0.7186], ["O", 0.9272, 0.4878, 0.7463], ["O", 0.2511, 0.2828, 0.9216], ["O", 0.8192, 0.6328, 0.9594], ["Mg", 0.5795, 0.154, 0.7851], ["O", 0.5084, 0.9326, 0.8649], ["O", 0.4468, 0.2161, 0.7761], ["Ge", 0.9149, 0.7445, 0.8831], ["Ge", 0.8288, 0.4841, 0.946], ["O", 0.1212, 0.4921, 0.9112], ["Ge", 0.338, 0.1873, 0.747], ["O", 0.6734, 0.8329, 0.961], ["O", 0.4163, 0.6857, 0.8993], ["O", 0.1716, 0.367, 0.6327], ["O", 0.8339, 0.9731, 0.7513], ["Ge", 0.1453, 0.4931, 0.9469], ["Mg", 0.1321, 0.6655, 0.8267], ["Ge", 0.8584, 0.5848, 0.7244], ["O", 0.7593, 0.6792, 0.9018], ["O", 0.23, 0.2735, 0.6787], ["O", 0.0185, 0.0234, 0.9594], ["O", 0.8318, 0.4711, 0.9093], ["Mg", 0.6464, 0.9822, 0.8328], ["O", 0.1296, 0.3412, 0.9621], ["O", 0.694, 0.4982, 0.7399], ["O", 0.7187, 0.1592, 0.7116], ["Mg", 0.3228, 0.2371, 0.884], ["O", 0.5126, 0.5034, 0.635], ["Ge", 0.9674, 0.0719, 0.8683], ["O", 0.4577, 0.949, 0.6353], ["O", 0.686, 0.3431, 0.9615], ["O", 0.9693, 0.1032, 0.9049], ["Mg", 0.0181, 0.6495, 0.6597], ["O", 0.9982, 0.4862, 0.6351], ["Ge", 0.4953, 0.8176, 0.6451], ["O", 0.5136, 0.9758, 0.9623], ["O", 0.4188, 0.3941, 0.7472], ["Mg", 0.283, 0.9324, 0.66], ["Mg", 0.8427, 0.0077, 0.6585], ["Ge", 0.3434, 0.7785, 0.7009], ["O", 0.8136, 0.1362, 0.9607], ["O", 0.981, 0.0934, 0.6955], ["O", 0.6397, 0.962, 0.9126], ["O", 0.3536, 0.418, 0.8695], ["O", 0.9238, 0.6397, 0.8554], ["O", 0.4662, 0.2082, 0.718], ["Mg", 0.1652, 0.4483, 0.7753], ["Mg", 0.7772, 0.7614, 0.7583], ["O", 0.9884, 0.4996, 0.9617], ["Mg", 0.6803, 0.6794, 0.9401], ["O", 0.014, 0.0362, 0.6374], ["O", 0.4724, 0.7638, 0.6803], ["O", 0.1107, 0.5092, 0.8544], ["O", 0.8574, 0.1036, 0.8464], ["Ge", 0.8676, 0.4204, 0.7813], ["O", 0.3058, 0.1339, 0.6364], ["O", 0.7427, 0.447, 0.7974], ["O", 0.5143, 0.018, 0.7532], ["O", 0.21, 0.9798, 0.7509], ["O", 0.3547, 0.1877, 0.9617], ["O", 0.2207, 0.7896, 0.7898], ["O", 0.3699, 0.6546, 0.6316], ["O", 0.7929, 0.2356, 0.7825], ["O", 0.1618, 0.8376, 0.959], ["Ge", 0.1328, 0.8852, 0.7839], ["O", 0.5051, 0.4966, 0.9581], ["O", 0.4097, 0.3863, 0.8116], ["O", 0.5049, 0.3415, 0.9088], ["O", 0.1734, 0.0253, 0.9113], ["O", 0.0421, 0.3614, 0.685], ["O", 0.9501, 0.7676, 0.7882], ["O", 0.7306, 0.9184, 0.6932], ["Ge", 0.3977, 0.5507, 0.7363], ["Mg", 0.561, 0.4306, 0.7791], ["Mg", 0.3458, 0.4712, 0.6595], ["Ge", 0.6657, 0.9868, 0.949], ["Ge", 0.1691, 0.1119, 0.6597], ["Mg", 0.3986, 0.8283, 0.77], ["O", 0.0847, 0.2712, 0.7973], ["O", 0.4228, 0.9648, 0.6959], ["Ge", 0.0168, 0.3474, 0.6484], ["Mg", 0.6718, 0.4743, 0.8888], ["O", 0.1764, 0.1664, 0.7328], ["O", 0.4779, 0.647, 0.8345], ["Mg", 0.0129, 0.5491, 0.8866], ["O", 0.8293, 0.6526, 0.6355], ["O", 0.3495, 0.9141, 0.9092], ["O", 0.5813, 0.6839, 0.7389], ["O", 0.914, 0.7632, 0.7271], ["Ge", 0.1939, 0.8852, 0.9242], ["Ge", 0.1196, 0.2693, 0.711], ["O", 0.2324, 0.8503, 0.8463], ["Mg", 0.6128, 0.7117, 0.6978], ["O", 0.0278, 0.4855, 0.7999], ["O", 0.6577, 0.6464, 0.7924], ["Mg", 0.9024, 0.361, 0.7124]]}, "definitions": "The barrier for holes is the channel's valence edge less the insulator's, and that for electrons is the insulator's conduction edge less the channel's. By our own rule, the glass's valence edge passes over one filled level for every 20 anions, which in oxides usually puts it 0.2 to 0.7 eV under the highest, and with nitrogen can put it further. Its conduction edge passes over up to as many empty levels that are spread over fewer than ten atoms.", "run_times": ["r²SCAN and HSE06 on the channel's crystal (4 atoms): 11 s on 16 vCPUs (Intel Xeon).", "melt, quench and vibrations of the glass with PET-MAD, 6 runs (120 atoms): 2,277 to 2,876 s each on 4 vCPUs (AMD EPYC).", "r²SCAN relaxation of the glass in the DFT code, 6 runs (120 atoms): 166 to 656 s each on 16 vCPUs (AMD EPYC, Intel Xeon).", "levels of the glass in the DFT code, once with HSE06 and twice with dielectric-dependent PBE0, 6 runs (120 atoms): 335 to 704 s each on 16 vCPUs (AMD EPYC).", "melt and quench of the insulator on the channel with PET-MAD, 10 runs (302 atoms): 1,591 to 2,232 s each on 16 vCPUs (AMD EPYC).", "r²SCAN relaxation of the stack in the DFT code, 10 runs (392 atoms): 380 to 859 s each on 16 vCPUs (AMD EPYC, Intel Xeon)."]}